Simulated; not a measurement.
{"formula": "BaFeSi4O10", "space_group": "P4/ncc", "property": "band gap and magnetic moments under pressure", "method": {"name": "r²SCAN+U (U = 2.5 eV on Fe), from cells of slightly less and more volume with the shape and atoms relaxed, at 0 K", "program": "dft", "known_error": "In our tests of r²SCAN on nine mostly stiff crystals without moments, the gap's dE/d ln V was on average 1.0 eV from the measured one and its dE/dP 7 meV per GPa, though a soft crystal's error per GPa can be many times that, and those tests say nothing of a magnet's slopes."}, "notes": ["The remaining notes are on the crystal's structure and ground state.", "In our tests on oxides, the gap in r²SCAN with a U missed measured ones by 0.5 eV on average, and was about as often too wide as too narrow.", "r²SCAN+U can choose the wrong magnetic order, or give one to a crystal that really has none."], "caution": "Some of these results are doubtful; see the notes after them.", "values": {"gap_slope_with_pressure_meV_per_GPa": 9.9, "gap_slope_with_log_volume_eV": -0.83, "least_direct_gap_slope_with_log_volume_eV": null, "log_moment_slope_with_log_volume": -0.01, "hydrostatic_bulk_modulus_GPa": 83.4}, "measured": ["Measured: bulk modulus 62 GPa (gillespite I (tetragonal), single crystal, isothermal, static compression)."], "structure": {"origin_choice": 2, "cell": {"a": 7.553, "c": 16.181}, "sites": [["Ba", "4b", 0.75, 0.25, 0], ["Fe", "4c", 0.25, 0.25, 0.0926], ["Si", "16g", 0.0174, 0.0666, 0.3456], ["O", "8f", 0.529, 0.471, 0.25], ["O", "16g", 0.0035, 0.2204, 0.863], ["O", "16g", 0.0236, 0.1134, 0.0902]], "relaxed_in": "r²SCAN+U (U = 2.5 eV on Fe)", "starting_structure": "a measured one from the Crystallography Open Database"}, "ground_state": {"method": "r²SCAN+U", "program": "dft", "energy_above_hull_meV_per_atom": 0, "band_gap_eV": 3.62, "magnetic_order": "ferromagnetic", "kind_of_order_is_decided_in_this_method": false}, "notes_on_the_results": {"notes": ["With 2% less and more volume (steps of 0.02 in ln V), and the shape and atoms relaxed, in the same magnetic order, the pressure changes by +1.75 and −1.59 GPa, which is a bulk modulus of 83.4 GPa. Each 1% of volume changes a by 0.15% and c by 0.70%.", "The r²SCAN+U gap changes by +14 meV when squeezed and by −19 meV when stretched, so dE/d ln V is −0.83 eV and dE/dP is 9.9 meV per GPa.", "The least direct gap changes by −24 meV when squeezed and by −9 meV when stretched. Those make no single slope. The squeezed side alone gives a dE/d ln V of 1.18 eV and the stretched side −0.46, and neither counts as a result.", "The integral of the spin density's size, which is 0.26 μB per atom, changes by +0.02% when squeezed and by −0.02% when stretched, so d ln m/d ln V is −0.01. The net moment doesn't change.", "A slope of under 1 eV in the volume is within the method's error, so even its sign is unsure.", "The remaining notes are on the crystal's structure and ground state.", "The magnetic order is undecided, since the lowest states are too close to rank with confidence.", "The gap depends on the order: in r²SCAN+U and on the same k-points, another state, with opposed spins and no net moment, has a gap that is 0.17 eV wider."]}, "run_times": {"this_property": ["r²SCAN+U relaxation in a fixed cell, 5 runs (64 atoms, 75 k-points, spin-polarised): from 58 s (2 steps) to 2.1 min (4 steps) on 16 vCPUs (AMD EPYC), summing to 8.5 min.", "r²SCAN+U single point with band energies, 3 runs (64 atoms, 75 k-points, spin-polarised): from 71 s (bands at 19 k-points) to 83 s (bands at 21 k-points) on 16 vCPUs (AMD EPYC), summing to 3.8 min.", "Together these used 3.3 vCPU-hours."]}}